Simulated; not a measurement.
{"formula": "AgIn5Te4Se4", "space_group": "P-42m", "property": "large polarons", "method": {"name": "r²SCAN+rVV10, by Fröhlich's model and Feynman's solution of it, from the band masses, the Born charges and the vibrations at Γ, with the response to a field in r²SCAN", "program": "dft", "known_error": "In our tests on six simple semiconductors and halides, the electrons' coupling lay within 20% of the value that follows from measurements in five (listed by Devreese, arXiv:cond-mat/0004497) and was half of it in CuCl (whose measured phonon we took from memory), and holes, edges of d or f bands and compounds of Pb, Bi or Po weren't tested."}, "notes": ["Spin–orbit coupling is left out. Where an edge is made of the levels of In or Te or Se, other than s levels, it can change that carrier's mass severalfold, and the other values change with the mass.", "Masses are in electron masses, at the polar phonons' energy from each band edge, and α is the Fröhlich coupling. The model leaves out short-range forces, which can trap a carrier whatever its α.", "The remaining notes are on the crystal's structure and ground state.", "r²SCAN+rVV10 puts Cu's and Ag's filled d levels too high, so such a compound's gap is typically 0.6 to 1.1 eV too narrow, and can close."], "caution": "Some of these results are doubtful; see the notes after them.", "values": {"electron_frohlich_coupling": 0.302, "electron_polaron_binding_meV": 5.8, "electron_polaron_mass_m_e": 0.11, "hole_frohlich_coupling": 1.09, "hole_polaron_binding_meV": 21, "hole_polaron_mass_m_e": 1.0, "mean_longitudinal_polar_phonon_meV": 19}, "structure": {"cell": {"a": 6.08, "c": 11.983}, "sites": [["Ag", "1a", 0, 0, 0], ["In", "1b", 0.5, 0.5, 0.5], ["In", "4m", 0, 0.5, 0.2634], ["Te", "4n", 0.2735, 0.2735, 0.1215], ["Se", "4n", 0.2318, 0.2318, 0.6023]], "relaxed_in": "r²SCAN+rVV10", "starting_structure": "a calculated one, made by putting other elements into a structure from the Materials Project or the Crystallography Open Database and relaxing it with the learned potential PET-OMat"}, "ground_state": {"method": "r²SCAN+rVV10", "program": "dft", "energy_above_hull_meV_per_atom": 11, "magnetic_order": "none"}, "notes_on_the_results": {"notes": ["ε∞ is 8.63 and ε₀ is 12.2, and 1/ε∞ − 1/ε₀, as a mean over directions, is 0.0339. The longitudinal polar modes that screen most lie between 8 and 26 meV. One mean stands for them only roughly.", "Electrons, at Γ: the conductivity mass is 0.11, and α uses ⟨√m⟩² = 0.10. Summed over the polar modes, α is 0.30, and with a mean phonon of 19 meV the length √(ħ/2mω) is 43.7 Å. The polaron is bound by 5.8 meV, and its mass is 0.11.", "Holes, at A: the conductivity mass is 0.84, and α uses ⟨√m⟩² = 1.4, over 2 bands. Summed over the polar modes, α is 1.09, and with a mean phonon of 19 meV the length √(ħ/2mω) is 11.9 Å. The polaron is bound by 21.3 meV, and its mass is 1.0. By direction and band, the masses run from about 0.25 to 8.1 or more, so one mass stands for them only roughly. The band is no ellipsoid, and by a rough estimate its warping could change the polaron's mass by a tenth to a fifth.", "Each band within 0.12 eV of an edge is calculated out to 0.4 Å⁻¹ from it, and interpolated smoothly between the calculated directions. The conductivity mass is from the carriers' mean squared speed in those bands, by Boltzmann's weights. Their kT is set to two fifths of the phonons' energy, so that a parabolic band's current would be carried at that energy.", "For the coupling and the range of masses, a band is taken as a parabola in each direction, which understates α and the polaron's mass where it flattens further out. Where it doesn't reach the phonons' energy, the parabola is fitted where it comes nearest to that, and is rough. In the coupling, a split-off band counts by its Boltzmann factor at 300 K, or is left out if it's over 0.04 eV away and flat in some direction. A polaron's mass is the conductivity mass times the factor that Feynman's whole solution gives for the ellipsoid that best fits its band.", "With so narrow a calculated gap, ε∞ and a light band's mass can be far off, and the polarons' values with them."]}, "run_times": {"this_property": ["r²SCAN+rVV10 finite-difference Γ-point phonons with their ground state (14 atoms, 100 k-points): 3.3 min on 16 vCPUs (AMD EPYC).", "r²SCAN DFPT permittivity and Born charges with their ground state (14 atoms, 100 k-points, further k-points of its own for the field's response): 1.8 min on 16 vCPUs (AMD EPYC).", "r²SCAN+rVV10 single point with band energies, 2 runs (14 atoms, 75 k-points, bands at 49 k-points): 21 to 26 s each on 16 vCPUs (AMD EPYC).", "Together these used 93 vCPU-minutes."]}}